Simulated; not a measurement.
{"formula": "CsBa2SnS4Cl", "space_group": "P2_1/c", "property": "Mössbauer parameters", "of": {"nucleus": "119Sn"}, "method": {"name": "r²SCAN+rVV10", "program": "dft", "known_error": "In our tests its isomer shifts missed 27 measured ones by 0.12 mm/s on average, and its splittings were typically a quarter off, and too large for tin(II)."}, "notes": ["The parameters are for atoms at rest. Velocities are for the γ ray of 23.87 keV. The splitting has the sign of eQVzz, for the excited level's tabulated quadrupole moment Q of −132 mb (Stone, IAEA, INDC(NDS)-0833, 2021).", "The isomer shift is against CaSnO₃ or SnO₂, from the density at the nucleus by a straight line that is fitted to the measured shifts of 27 sites. How well it ranks similar crystals hasn't been tested.", "Spin–orbit coupling is left out, which can move the gradients at and beside Sn. In our tests it moved some heavy elements' by next to nothing, and Bi's in Bi₂Se₃ by over half.", "The remaining notes are on the crystal's structure and ground state.", "The gap in r²SCAN+rVV10 is typically 20 to 30% too narrow, by our tests."], "structure": {"cell": {"a": 9.986, "b": 8.824, "c": 12.534, "beta": 90.74}, "sites": [["Cs", "4e", 0.0214, 0.0844, 0.328], ["Ba", "4e", 0.2473, 0.6032, 0.4769], ["Ba", "4e", 0.4798, 0.0936, 0.3219], ["Sn", "4e", 0.2576, 0.1883, 0.5995], ["S", "4e", 0.06, 0.1746, 0.0582], ["S", "4e", 0.2809, 0.1279, 0.7852], ["S", "4e", 0.2828, 0.5387, 0.9991], ["S", "4e", 0.4466, 0.1585, 0.0619], ["Cl", "4e", 0.2832, 0.6713, 0.7262]], "relaxed_in": "r²SCAN+rVV10", "starting_structure": "a measured one from the Crystallography Open Database"}, "values": {"sites": {"Sn": {"isomer_shift_mm_per_s": 1.21, "quadrupole_splitting_mm_per_s": 0.27, "Vzz_1e21_V_per_m2": -2.99, "asymmetry": 0.75, "Vzz_axis": "towards a neighbouring S"}}}, "ground_state": {"method": "r²SCAN+rVV10", "program": "dft", "energy_above_hull_meV_per_atom": 0, "magnetic_order": "none"}, "notes_on_the_results": {"notes": ["By Löwdin's projections, Sn's valence shell holds 1.09 s and 2.04 p electrons, of which the p orbital along the axis of Vzz holds 0.70 electrons, and the two across it 0.67 each on average. These counts move charge from anions to cations, so they compare only between sites with like neighbours, and to about 0.03 electron. In our tests an imbalance of under 0.2 electron followed the gradient poorly. In a few test crystals an s electron was worth about +3.6 mm/s of shift, and a p electron −0.4."]}, "run_times": {"this_property": ["r²SCAN+rVV10 single point with electric field gradients (36 atoms, 36 k-points): 21 s on 16 vCPUs (AMD EPYC).", "r²SCAN+rVV10 single point (36 atoms, 36 k-points): 36 s on 16 vCPUs (Intel Xeon).", "Together these used 15 vCPU-minutes."]}}